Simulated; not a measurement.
{"formula": "HgCd4Se5", "space_group": "R3m", "property": "surface energy and band edges", "of": {"face": "(1 0 -1 1)", "terminations": ["Se, with Cd at 0.19 Å, Se at 0.75 Å, Cd at 0.93 Å, Se at 1.49 Å, Cd at 1.68 Å, Se at 2.24 Å and Cd at 2.43 Å beneath it as cut", "Hg, with Se at 0.19 Å beneath it as cut"]}, "method": {"name": "r²SCAN+rVV10 on a slab", "program": "dft"}, "notes": ["The cut breaks 6.5 Cd–Se (2.64 Å) and 2.6 Hg–Se (2.66 Å) bonds per nm², for the two new faces together.", "The slab's two sides differ, so its energy and stress are their means, and any pair of numbers is in the order of the terminations.", "The slab is bare and stoichiometric. A learned potential (PET-OMat) chose its cut.", "The values leave out spin–orbit coupling."], "caution": "Some of these results are doubtful; see the notes after them.", "values": {"mean_surface_energy_J_per_m2": null, "ionisation_energy_eV": null, "electron_affinity_eV": null}, "structure": {"cell": {"a": 4.322, "c": 52.879}, "sites": [["Hg", "3a", 0, 0, 0], ["Cd", "3a", 0, 0, 0.1997], ["Cd", "3a", 0, 0, 0.4], ["Cd", "3a", 0, 0, 0.5995], ["Cd", "3a", 0, 0, 0.7999], ["Se", "3a", 0, 0, 0.0503], ["Se", "3a", 0, 0, 0.2497], ["Se", "3a", 0, 0, 0.45], ["Se", "3a", 0, 0, 0.6494], ["Se", "3a", 0, 0, 0.8499]], "relaxed_in": "r²SCAN+rVV10", "starting_structure": "a calculated one from the Alexandria database", "slab": {"atoms": 50, "thickness_A": 18.7, "surface_cell": {"a": 4.32, "b": 17.8, "gamma": 97.0}}}, "ground_state": {"method": "r²SCAN+rVV10", "program": "dft", "energy_above_hull_meV_per_atom": 7, "magnetic_order": "none"}, "notes_on_the_results": {"notes": ["As cut, the slab has an electric field inside, from a polar cut or from charge that passes between its sides, and it wasn't relaxed. Another termination of this face needn't have one. Such a field tilts a slab's levels, and makes its energy depend on its thickness. So its figures are unreliable, and none is given as a value.", "The remaining notes are on the crystal's structure and ground state.", "In r²SCAN+rVV10, a gap as narrow as this crystal's is often half the real one, or less."], "on_the_method": {"known_error": "None applies, since it gives no value."}}, "run_times": {"this_property": ["The learned potential PET-OMat, first guess at the structure, which DFT may not use (10 atoms): 9 s on 4 vCPUs (AMD EPYC).", "The learned potential PET-OMat, screening and relaxations of candidate slabs, 4 runs (at most 128 atoms): from 32 s (1 face) to 4.1 min (14 faces) on 16 vCPUs, summing to 9.1 min.", "r²SCAN+rVV10 relaxation in a fixed cell, 4 runs (6 k-points, cell with vacuum): from 69 s (50 atoms, 4 steps) to 3.3 min (80 atoms, 7 steps) on 16 vCPUs (AMD EPYC), summing to 8.1 min.", "r²SCAN+rVV10 single point, 20 runs: from 14 s (10 atoms, 112 k-points) to 10 min (100 atoms, 28 k-points, cell with vacuum) on 16 vCPUs (AMD EPYC), summing to 42 min.", "r²SCAN+rVV10 single point, 3 runs (10 atoms): from 27 s (128 k-points) to 41 s (140 k-points) on 4 vCPUs (AMD EPYC), summing to 1.7 min.", "r²SCAN+rVV10 single point with band energies, 2 runs (80 atoms, cell with vacuum): 5.2 min (8 k-points, bands at 17 k-points) and 5.3 min (7 k-points, bands at 15 k-points) on 16 vCPUs (AMD EPYC).", "r²SCAN+rVV10 single point with band energies, 2 runs (10 atoms, bands at 1 k-point): 14 s (64 k-points) and 15 s (100 k-points) on 4 vCPUs (AMD EPYC).", "HSE06 single point (10 atoms, 64 k-points): 31 s on 16 vCPUs (AMD EPYC).", "HSE06 single point, 2 runs (50 atoms, cell with vacuum): 4.2 min (3 k-points) and 5.3 min (4 k-points) on 16 vCPUs (AMD EPYC).", "Together these used 21 vCPU-hours.", "These runs were for 6 cuts of its faces together."]}}